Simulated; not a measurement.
{"formula": "RbSb2S4", "space_group": "P-1", "property": "relaxed structure and formation energy", "method": {"name": "r²SCAN+rVV10", "program": "dft"}, "notes": ["The values with spin–orbit coupling rest on a further run, with no atom moved. All the others leave it out.", "The hull is built from a list of measured and predicted phases of these elements, in the same method. Most of those were relaxed by a learned potential and then loosely by DFT, which in a few left the potential's cell as it was.", "A label such as Sb1 counts that element's sites, in the structure's order.", "The formation energy is relative to bcc Rb, rhombohedral Sb and orthorhombic S₈.", "Our list of phases has no other structure of this formula, so none was compared.", "The gap in r²SCAN+rVV10 is typically 20 to 30% too narrow, by our tests."], "structure": {"cell": {"a": 6.267, "b": 6.727, "c": 9.362, "alpha": 81.13, "beta": 87.52, "gamma": 75.16}, "sites": [["Rb", "2i", 0.1795, 0.1718, 0.0675], ["Sb", "2i", 0.1619, 0.1829, 0.5519], ["Sb", "2i", 0.4282, 0.5968, 0.6768], ["S", "2i", 0.088, 0.4817, 0.7215], ["S", "2i", 0.2114, 0.8484, 0.3978], ["S", "2i", 0.3132, 0.9295, 0.7734], ["S", "2i", 0.3993, 0.5783, 0.0763]], "relaxed_in": "r²SCAN+rVV10", "before_relaxation": {"source": "a calculated one from the Open Quantum Materials Database", "space_group": "P-1", "cell": {"a": 6.537, "b": 6.775, "c": 9.473, "alpha": 80.66, "beta": 87.71, "gamma": 75.57}, "sites": [["Rb", "2i", 0.1885, 0.1709, 0.0723], ["Sb", "2i", 0.1543, 0.1844, 0.5502], ["Sb", "2i", 0.4145, 0.5999, 0.6754], ["S", "2i", 0.0866, 0.4794, 0.7209], ["S", "2i", 0.2074, 0.8473, 0.401], ["S", "2i", 0.305, 0.9303, 0.7717], ["S", "2i", 0.4089, 0.5736, 0.0788]]}}, "values": {"formation_energy_eV_per_atom": -0.631, "energy_above_hull_meV_per_atom": 0, "cohesive_energy_eV_per_atom": 3.31, "band_gap_eV": 1.41, "gap_is_direct": false, "least_direct_gap_eV": 1.85, "density_g_per_cm3": 4.03, "volume_Å3_per_atom": 26.93, "magnetic_order": "none", "formation_energy_with_spin_orbit_eV_per_atom": -0.624, "band_gap_with_spin_orbit_eV": 1.4, "least_direct_gap_with_spin_orbit_eV": 1.84, "dimensions_of_bonding": 3, "is_polar": false, "nearest_neighbours_Å": {"S–S": 2.09, "Sb–S": 2.42, "Rb–S": 3.36}, "neighbours": {"Rb": "10 S at 3.36 to 3.86 Å", "Sb1": "5 S (4 at 2.42 to 2.80 and 1 at 3.29 Å) [1 more S at 3.92 Å]", "Sb2": "4 S (3 at 2.45 to 2.57 and 1 at 3.05 Å) [SbS₄, all to one side, with angles of 85 to 174°; 1 more S at 3.41 Å]", "S1": "3 Sb (1 at 2.45, 1 at 2.69 and 1 at 3.29 Å, the nearest two 100° apart) and 2 Rb at 3.36 and 3.55 Å", "S2": "4 Sb (1 at 2.42 and 3 at 2.80 to 3.41 Å) and 1 Rb at 3.48 Å", "S3": "2 Sb at 2.47 and 2.52 Å (102° apart) and 3 Rb (1 at 3.38, 1 at 3.43 and 1 at 3.55 Å)", "S4": "1 S at 2.09 Å, 1 Sb at 2.57 Å (S–S–Sb 105°) and 4 Rb at 3.38 to 3.86 Å"}, "shortest_distances_of_other_pairs_Å": {"Sb–Sb": 3.72, "Rb–Rb": 3.98}, "lowest_mixture_of_other_formulas": [{"formula": "Rb2Sb4S7", "space_group": "C2/c", "share_of_atoms": 0.929, "formation_energy_eV_per_atom": -0.67, "structure_is_by_analogy": true}, {"formula": "S", "share_of_atoms": 0.071}], "energy_above_that_mixture_meV_per_atom": -8}, "notes_on_the_results": {"notes": ["DFT reaches this structure both by itself and after a learned potential has taken the relaxation's first steps. No distortion of lower symmetry was looked for, except any that an order of spins or orbitals brings, so the crystal may be unstable against one.", "Through its 5 S, Sb1 shares edges with 4 Sb, and a corner with 1 Sb (Sb–S–Sb 100°). Through its 4 S, Sb2 shares edges with 2 Sb, and a corner with 1 Sb (Sb–S–Sb 100°). That count leaves out Rb.", "No moments survive from a start with parallel spins.", "The band gap is indirect, from the zone-boundary point k = (0, 0, 0.5) to the zone-boundary point k = (0.5, 0.5, 0). The least direct gap lies at a point near k = (0.53, 0.33, 0.08). Here k is in the reciprocal axes of the conventional cell."], "on_the_method": {"known_error": "On compounds with a large volume per atom in our tests, it missed measured formation enthalpies by 0.06 eV per atom and volumes by 1.7% on average. Its competing phases and elements may have used any of our builds. Put on one zero, their energies agreed within 0.13 meV per atom in nine of ten, but about one magnetic run in fifty ended in another state."}}, "run_times": {"relaxation_and_ground_state": ["The learned potential PET-MAD, first guess at the structure, which DFT may not use (14 atoms): 11 s on 4 vCPUs (AMD EPYC).", "r²SCAN+rVV10 single point, 3 runs (14 atoms): from 13 s to 20 s (both of those: 24 k-points, spin-polarised) on 16 vCPUs (Intel Xeon), summing to 52 s.", "r²SCAN+rVV10 single point (14 atoms, 18 k-points): 11 s on 4 vCPUs (Intel Xeon).", "r²SCAN+rVV10 relaxation, 3 runs (14 atoms): from 10 s (24 k-points, 2 steps) to 23 s (24 k-points, 10 steps) on 16 vCPUs (Intel Xeon), summing to 51 s.", "r²SCAN+rVV10 single point with band energies, 4 runs (14 atoms, 24 k-points): from 6 s (bands at 15 k-points) to 25 s (bands at 104 k-points) on 16 vCPUs, summing to 54 s.", "r²SCAN+rVV10+SOC single point with band energies (14 atoms, 18 k-points, bands at 14 k-points): 12 s on 16 vCPUs (Intel Xeon).", "Together these used 47 vCPU-minutes."]}}